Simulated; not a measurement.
{"formula": "HfS2", "space_group": "R-3m", "property": "point defect", "of": {"defect": "Nb on Hf's site"}, "method": {"name": "HSE06 supercell at one k-point, with the atoms held where r²SCAN+rVV10 left them after a search in PBEsol, and corrected for its size", "program": "VASP 6.6.1, with our DFT code for the band gap and the permittivities, and pydefect 0.10.1 for the correction", "known_error": "Twenty donors' levels were 0.13 eV from measured ones on average, but the eight deeper than 0.1 eV were 0.3 off and the worst 1.2."}, "notes": ["Charges from +1 to −1 were calculated, in a supercell of 48 atoms whose images lie 9.6 Å apart. There, at one mean-value k-point, away from Γ, VASP relaxed nine defect structures with PBEsol, and then, with r²SCAN+rVV10, the best at each charge that the defect held. A relaxation stops, often at its first step in the second functional, once it is predicted to gain under 4 meV more in the first or 8 meV in the second, and that gain is counted. One that runs out of steps may have up to 50 meV left. The size correction (after Kumagai and Oba) uses a static permittivity of 5 to 36 by axis.", "VASP then ran HSE06 on four of the defect's structures and on the perfect cell, with the atoms held. Those are the states that were stable in r²SCAN or might become so, and the hybrid hasn't tested any other charge. The valence-band top is the perfect cell's highest level, moved by r²SCAN's step from its k-point to the true top, and the gap of 1.8 eV is HSE06's by our DFT code. These values leave out spin–orbit coupling, which hardly changes the ground state's gap.", "Where Nb has a partly filled d or f shell, its levels are less sure, since its structures and spins are r²SCAN's, and a hybrid too can misplace such a shell.", "Each charge's spin was chosen in PBEsol, at a k-point that splits degenerate levels, so a higher one may be the true one. Only the nearest neighbours are listed, so longer bonds may be left out.", "The remaining notes are on the crystal's structure and ground state.", "The gap in r²SCAN+rVV10 is typically 20 to 30% too narrow, by our tests."], "values": {"host_band_gap_eV": 1.82, "stable_charges": [1, 0, -1], "transition_levels": [{"charges": "+1/0", "above_valence_band_eV": 0.9, "below_conduction_band_eV": 0.91}, {"charges": "0/-1", "above_valence_band_eV": 1.61, "below_conduction_band_eV": 0.21}]}, "structure": {"cell": {"a": 3.632, "c": 35.655}, "sites": [["Hf", "6c", 0, 0, 0.0824], ["S", "6c", 0, 0, 0.2106], ["S", "6c", 0, 0, 0.3755]], "relaxed_in": "r²SCAN+rVV10", "starting_structure": "a calculated one from the Alexandria database"}, "ground_state": {"method": "r²SCAN+rVV10", "program": "our DFT code", "energy_above_hull_meV_per_atom": 0, "magnetic_order": "none"}, "notes_on_the_results": {"notes": ["As the Fermi level rises through the gap, the defect's charge goes from +1 to 0, then −1. (+1/0) lies 0.90 eV above the valence-band top and 0.91 eV below the conduction-band bottom. (0/−1) lies 1.61 eV above the valence-band top and 0.21 eV below the conduction-band bottom.", "Counting from the valence-band top, the study from r²SCAN+rVV10's energies, in the same gap, has (+1/0) at 0.95 eV; (0/−1) unsettled at 1.64 eV. That study's energy at a charge of 0 isn't plain r²SCAN's, whose self-interaction tends to spread a carrier. The trapped electron's energy is taken from its orbital, as calculated in the same structure without that carrier.", "At a charge of +1, it has 6 S at 2.46 to 2.52 Å, where Hf had 6 S at 2.54 Å. At a charge of 0, with one unpaired electron and 84% of the atoms' spin on one Nb, it has 6 S at 2.46 to 2.53 Å, where Hf had 6 S at 2.54 Å. At a charge of −1, with two unpaired electrons and 82% of the atoms' spin on one Nb, it has 6 S at 2.54 to 2.59 Å, where Hf had 6 S at 2.54 Å.", "With self-interaction taken out, the study in r²SCAN traps an electron 0.87 eV from the conduction-band bottom, at a charge of 0. Methods can differ by half an eV or more on such a carrier, even on one structure."]}, "run_times": {"this_property": ["Our DFT code, r²SCAN single point, 2 runs (6 atoms): 6 s (100 k-points) and 9 s (338 k-points) on 4 vCPUs (AMD EPYC).", "Our DFT code, r²SCAN single point with band energies, 4 runs (6 atoms): from 6 s (100 k-points, bands at 39 k-points) to 9 s (100 k-points, bands at 61 k-points) on 4 vCPUs (AMD EPYC), summing to 29 s.", "Our DFT code, HSE06 single point with band energies, 2 runs (6 atoms, 128 k-points): 23 s (bands at 1 k-point) and 40 s (bands at 2 k-points) on 16 vCPUs (AMD EPYC).", "Our DFT code, r²SCAN DFPT Γ-point phonons, permittivity and Born charges with their ground state (6 atoms, 128 k-points, further k-points of its own for the field's response): 25 s on 16 vCPUs (AMD EPYC).", "pydefect, finite-size charge corrections, 17 runs: 2 to 4 s each on 4 vCPUs, summing to 51 s.", "Its runs, timed or not, include those on the perfect crystal, and the semilocal search for the defect's structures."]}}